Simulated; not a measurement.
{"material": "amorphous SiO₂/largely crystalline HfO₂ with an oxide layer of 50% Hg and 50% Mo", "family": "dipole layers between amorphous silica and largely crystalline hafnia", "design": {"dopant": "Mo", "codopant": "Hg", "share": 50}, "added_cations_1e14_per_cm2": {"Hg": 3.63, "Mo": 3.63}, "method": "Learned potentials made this structure. NEP89 quenched the two films, and PET-MAD relaxed them, and then, with every mass set to 25 u, melted the middle of the stack at 5000 K, held it at 3200 K for 4.5 ps, cooled it to 1400 K in 9 ps and then to 100 K, and relaxed it. r²SCAN at 500 eV (PAW, Γ point, dipole correction) then relaxed it for up to 12 steps, towards 0.12 eV/Å. Atoms tagged 0 stayed where the potentials put them, and those tagged 2 moved as one body. The undoped stacks' and crystalline oxides' values were calculated beforehand in the DFT code, with the same PAW files. A threshold shift is the vacuum step of a blank, which is the same stack with a layer of HfO₂, less this stack's.", "check_against_measurements": "This method missed its check: for six elements, differences between mean shifts were 0.32 V off, where 0.25 was allowed and predicting no change gives 0.44. That supports a large change's direction, and not its size. The other quantities are unchecked. No measured shift was compared for Hg. No measured shift was compared for Mo.", "limits": "There is no silicon channel, gate metal or fixed charge, and the layer was put at the interface by hand. The potentials have no explicit long-range electrostatics. PET-MAD's energies favour large dipoles more than r²SCAN's do, so it probably exaggerates differences between layers. The slab's free faces can set its gap. The melt's height is fixed by an assumed volume for each oxide, which the added thickness mostly repeats.", "note": "This is one small glass. Its step scatters from glass to glass by 0.6 to 1.2 V, depending on the layer, so only the mean of many is a prediction. A state's shares are as the DFT code divides it among the atoms, and another division would give other shares.", "zero_of_the_shifts": "The blank only adds HfO₂ to HfO₂, which should shift nothing, yet its vacuum step lies 0.26 ± 0.05 V from that of the stack with no layer, for an unknown cause. So the zero of these shifts is unsure by about that much, and those from the blank were mostly more negative than the measured ones.", "threshold_shift_of_all_cells_V": {"mean": -0.669, "standard_error": 0.073, "cells": 98, "mean_from_the_stack_with_no_layer": -0.416}, "r2SCAN": {"vacuum_step_hafnia_less_silica_eV": -0.307, "slab_gap_eV": 2.092, "highest_filled_state_shares": {"O": 0.8, "Si": 0.0, "Hf": 0.04, "Hg": 0.15, "Mo": 0.01}, "lowest_empty_state_shares": {"O": 0.39, "Si": 0.01, "Hf": 0.01, "Hg": 0.01, "Mo": 0.58}, "threshold_shift_V": -1.312, "largest_force_left_eV_per_angstrom": 0.092, "dopants": {"Hg": {"effective_coordination_number": 2.39, "oxygen_bond_angstrom": 2.055, "share_of_its_oxygens_on_Si": 0.4, "share_of_its_oxygens_on_Hf": 0.5}, "Mo": {"effective_coordination_number": 3.96, "oxygen_bond_angstrom": 1.79, "share_of_its_oxygens_on_Si": 0.18, "share_of_its_oxygens_on_Hf": 0.59}}, "Si_O_Si_bridges": 44, "oxygens_on_one_Si": 8, "O_O_bonds": 0}, "structure_from_the_learned_potentials": {"cell_angstrom": [10.5, 10.5, 30.0], "elements": "O O O O O O Si Si O Si Si O Si Si O O O Si O O O O O Si O Si O O O O O O Si O O Si Si Si O Si O O O O Si O O O Si O O Si Si Si O Si O O O Si O Si O O O Si O O O Si O O O Hf O Hf O O Hf O O O O O Hf Hf O O O O O O Hf O Hf O O O O Hf O O O O O O Hf Hf Hf Hf O O Hf O O O Hf Hf O O O Hf O O O Hf Hf Hf O Hf O O O Hf Hf O O Hf O O O O O Hf Hg O O O Hg O Mo O O Mo O Mo Hg Hg O O O O O O Mo O O O", "tags": "010010110101110000001111100001100101110110010101000011100010001111111111211221122212122212112112111122211112121122222122212122222121121112112111111111111111111111111111", "positions_angstrom": [[6.141, 8.973, 7.394], [0.609, 6.023, 11.76], [9.391, 1.949, 9.154], [10.166, 5.298, 6.348], [1.129, 7.836, 9.961], [6.963, 2.756, 8.506], [8.33, 3.202, 9.286], [10.301, 10.248, 12.142], [1.742, 6.793, 5.576], [4.337, 8.748, 10.55], [8.683, 5.002, 6.954], [9.068, 0.32, 11.229], [8.754, 3.433, 12.31], [3.365, 7.83, 13.699], [5.403, 3.307, 6.549], [3.148, 7.397, 7.753], [1.824, 9.548, 8.077], [3.17, 6.574, 6.348], [3.683, 3.306, 8.526], [4.172, 9.455, 9.143], [3.493, 9.818, 11.424], [8.499, 2.234, 13.366], [7.305, 7.362, 13.074], [3.198, 3.393, 10.068], [4.046, 7.134, 10.239], [0.199, 6.823, 6.098], [8.494, 9.266, 6.67], [4.538, 7.1, 5.62], [6.724, 8.22, 5.099], [3.238, 1.912, 10.719], [10.314, 3.57, 12.025], [7.877, 6.436, 6.733], [0.592, 8.653, 8.664], [1.733, 4.051, 10.319], [10.077, 9.801, 9.147], [9.041, 0.418, 9.608], [0.998, 7.571, 11.559], [3.424, 0.312, 14.59], [7.638, 0.006, 8.908], [6.018, 7.273, 12.138], [7.723, 6.484, 15.509], [3.407, 5.007, 6.6], [8.854, 4.558, 8.528], [2.154, 4.087, 12.945], [5.357, 8.448, 6.037], [8.139, 4.737, 13.128], [4.016, 9.436, 6.379], [3.273, 1.166, 13.214], [8.147, 7.855, 5.888], [7.968, 3.675, 6.269], [6.979, 1.038, 6.561], [7.304, 10.127, 7.382], [2.786, 0.729, 11.728], [4.966, 5.776, 10.017], [3.695, 3.654, 17.235], [4.506, 4.257, 7.515], [0.11, 7.644, 7.5], [5.345, 5.358, 8.429], [6.054, 2.262, 17.664], [3.329, 9.028, 7.828], [9.567, 7.525, 5.12], [6.842, 2.643, 6.897], [8.001, 3.377, 10.873], [9.938, 0.08, 13.675], [2.315, 7.87, 12.446], [8.916, 1.082, 14.454], [4.256, 4.476, 10.707], [4.67, 7.016, 13.09], [6.221, 6.091, 11.017], [1.128, 4.485, 11.781], [5.769, 8.673, 11.319], [1.179, 0.474, 11.688], [10.311, 3.539, 24.899], [1.053, 0.682, 16.936], [10.379, 7.789, 20.967], [10.31, 10.23, 23.374], [5.06, 9.111, 23.087], [6.805, 7.773, 20.942], [5.136, 6.501, 20.78], [5.059, 6.389, 22.888], [5.06, 3.86, 23.078], [6.808, 3.54, 24.897], [7.064, 8.598, 17.228], [8.56, 9.115, 23.081], [5.111, 1.112, 20.727], [6.81, 4.978, 23.368], [10.312, 6.346, 24.839], [10.308, 1.096, 24.851], [8.689, 2.83, 19.149], [1.559, 9.11, 23.082], [10.374, 5.272, 21.273], [1.31, 2.714, 16.588], [1.559, 7.637, 24.471], [3.212, 0.376, 21.199], [3.202, 4.194, 19.386], [8.561, 3.865, 23.085], [8.653, 7.958, 19.181], [4.996, 7.042, 16.061], [6.77, 5.307, 17.551], [6.969, 9.151, 19.411], [5.067, 1.139, 22.89], [8.56, 6.392, 22.885], [3.307, 8.786, 24.901], [6.838, 10.461, 21.199], [3.496, 7.619, 20.922], [8.256, 3.7, 15.759], [7.016, 4.101, 19.344], [1.56, 2.391, 24.476], [8.625, 6.695, 20.819], [5.059, 7.639, 24.474], [4.181, 2.348, 19.412], [0.174, 4.65, 14.85], [10.312, 4.976, 23.368], [3.31, 6.343, 24.843], [1.564, 6.387, 22.885], [10.308, 8.787, 24.898], [3.31, 10.224, 23.373], [10.26, 9.198, 19.395], [6.809, 6.346, 24.842], [6.81, 8.788, 24.9], [8.561, 1.144, 22.89], [1.342, 1.277, 20.77], [1.562, 3.858, 23.081], [5.695, 4.524, 14.7], [3.311, 3.537, 24.898], [3.311, 4.976, 23.368], [8.559, 7.642, 24.47], [5.061, 2.392, 24.472], [3.312, 1.095, 24.842], [8.492, 1.409, 20.671], [1.556, 1.138, 22.893], [5.435, 7.49, 18.846], [5.228, 10.266, 19.169], [6.81, 10.23, 23.375], [10.336, 4.04, 19.686], [10.297, 10.423, 21.197], [6.869, 5.19, 21.206], [8.56, 2.392, 24.476], [8.641, 5.295, 19.428], [10.195, 2.506, 21.117], [6.814, 1.097, 24.85], [9.805, 1.626, 15.738], [6.67, 2.472, 20.636], [1.661, 6.771, 20.761], [3.872, 4.448, 13.812], [1.636, 2.936, 19.654], [1.597, 8.263, 19.225], [10.367, 8.628, 12.063], [7.416, 9.038, 14.128], [1.589, 5.452, 19.218], [7.42, 4.932, 14.809], [5.073, 4.964, 19.406], [3.281, 5.075, 21.233], [10.312, 3.598, 16.122], [0.767, 0.521, 18.958], [6.219, 7.017, 17.231], [3.393, 9.243, 19.061], [1.308, 8.014, 16.057], [8.507, 10.493, 19.223], [10.196, 4.565, 17.561], [3.93, 9.297, 14.198], [7.627, 0.296, 14.993], [3.017, 0.778, 17.652], [4.399, 1.256, 15.544], [4.368, 2.035, 17.312], [0.172, 9.3, 17.141], [1.992, 0.092, 15.284], [2.588, 7.014, 14.866]]}, "structure_after_r2SCAN": {"cell_angstrom": [10.5, 10.5, 30.0], "elements": "O O O O O O Si Si O Si Si O Si Si O O O Si O O O O O Si O Si O O O O O O Si O O Si Si Si O Si O O O O Si O O O Si O O Si Si Si O Si O O O Si O Si O O O Si O O O Si O O O Hf O Hf O O Hf O O O O O Hf Hf O O O O O O Hf O Hf O O O O Hf O O O O O O Hf Hf Hf Hf O O Hf O O O Hf Hf O O O Hf O O O Hf Hf Hf O Hf O O O Hf Hf O O Hf O O O O O Hf Hg O O O Hg O Mo O O Mo O Mo Hg Hg O O O O O O Mo O O O", "tags": "010010110101110000001111100001100101110110010101000011100010001111111111211221122212122212112112111122211112121122222122212122222121121112112111111111111111111111111111", "positions_angstrom": [[6.141, 8.973, 7.394], [0.572, 6.004, 11.737], [9.391, 1.949, 9.154], [10.166, 5.298, 6.348], [1.117, 7.836, 9.962], [6.963, 2.756, 8.506], [8.331, 3.201, 9.284], [10.233, 10.215, 12.152], [1.742, 6.793, 5.576], [4.324, 8.739, 10.556], [8.683, 5.002, 6.954], [9.035, 0.319, 11.218], [8.766, 3.453, 12.279], [3.27, 7.797, 13.714], [5.403, 3.307, 6.549], [3.148, 7.397, 7.753], [1.824, 9.548, 8.077], [3.17, 6.574, 6.348], [3.683, 3.306, 8.526], [4.172, 9.455, 9.143], [3.451, 9.802, 11.4], [8.467, 2.249, 13.308], [7.097, 7.225, 13.251], [3.175, 3.381, 10.064], [4.033, 7.126, 10.221], [0.199, 6.823, 6.098], [8.494, 9.266, 6.67], [4.538, 7.1, 5.62], [6.724, 8.22, 5.099], [3.165, 1.902, 10.726], [10.328, 3.516, 11.96], [7.877, 6.436, 6.733], [0.592, 8.653, 8.664], [1.726, 4.077, 10.279], [10.077, 9.801, 9.147], [9.041, 0.418, 9.606], [0.929, 7.562, 11.556], [3.385, 0.249, 14.59], [7.638, 0.006, 8.908], [5.91, 7.216, 12.178], [7.854, 6.546, 15.568], [3.407, 5.007, 6.6], [8.854, 4.558, 8.528], [2.159, 4.075, 12.895], [5.357, 8.448, 6.037], [8.258, 4.818, 13.043], [4.016, 9.436, 6.379], [3.256, 1.125, 13.22], [8.147, 7.855, 5.888], [7.968, 3.675, 6.269], [6.979, 1.038, 6.561], [7.304, 10.127, 7.382], [2.739, 0.705, 11.743], [4.949, 5.761, 10.02], [3.577, 3.538, 17.103], [4.506, 4.257, 7.515], [0.11, 7.644, 7.5], [5.345, 5.358, 8.429], [5.97, 2.366, 17.696], [3.329, 9.028, 7.828], [9.567, 7.525, 5.12], [6.842, 2.643, 6.897], [7.983, 3.39, 10.855], [9.814, 0.031, 13.67], [2.203, 7.907, 12.478], [8.798, 1.079, 14.403], [4.243, 4.456, 10.701], [4.508, 6.955, 13.018], [6.187, 6.071, 11.037], [1.114, 4.473, 11.753], [5.733, 8.637, 11.373], [1.135, 0.421, 11.733], [10.142, 3.467, 24.767], [0.931, 0.665, 16.846], [10.2, 7.72, 20.814], [10.14, 10.157, 23.242], [4.89, 9.039, 22.954], [6.617, 7.712, 20.793], [4.976, 6.428, 20.641], [4.889, 6.317, 22.755], [4.891, 3.787, 22.945], [6.638, 3.468, 24.764], [6.933, 8.633, 17.108], [8.39, 9.042, 22.949], [4.956, 1.049, 20.615], [6.64, 4.906, 23.235], [10.142, 6.273, 24.707], [10.138, 1.024, 24.718], [8.539, 2.75, 19.036], [1.389, 9.037, 22.95], [10.207, 5.214, 21.141], [1.227, 2.683, 16.427], [1.389, 7.565, 24.339], [3.05, 0.293, 21.058], [3.027, 4.159, 19.245], [8.391, 3.792, 22.953], [8.465, 7.892, 19.047], [5.01, 7.041, 15.82], [6.627, 5.288, 17.384], [6.802, 9.112, 19.276], [4.898, 1.066, 22.758], [8.39, 6.32, 22.752], [3.137, 8.713, 24.769], [6.658, 10.388, 21.063], [3.332, 7.545, 20.768], [8.194, 3.766, 15.579], [6.834, 3.997, 19.182], [1.39, 2.318, 24.343], [8.437, 6.617, 20.679], [4.889, 7.566, 24.342], [4.019, 2.313, 19.346], [0.131, 4.68, 14.763], [10.142, 4.904, 23.236], [3.14, 6.271, 24.711], [1.394, 6.314, 22.753], [10.138, 8.715, 24.766], [3.14, 10.152, 23.241], [10.084, 9.134, 19.256], [6.639, 6.274, 24.71], [6.64, 8.716, 24.767], [8.391, 1.072, 22.758], [1.183, 1.216, 20.647], [1.392, 3.785, 22.949], [5.751, 4.656, 14.498], [3.141, 3.465, 24.766], [3.141, 4.903, 23.236], [8.389, 7.57, 24.337], [4.892, 2.32, 24.34], [3.142, 1.023, 24.71], [8.336, 1.344, 20.558], [1.386, 1.065, 22.76], [5.275, 7.433, 18.672], [5.08, 10.284, 18.966], [6.64, 10.158, 23.242], [10.164, 3.964, 19.576], [10.14, 10.36, 21.065], [6.689, 5.126, 21.073], [8.39, 2.319, 24.344], [8.462, 5.21, 19.294], [10.04, 2.441, 21.003], [6.644, 1.025, 24.718], [9.674, 1.622, 15.684], [6.514, 2.404, 20.523], [1.486, 6.712, 20.634], [3.888, 4.459, 13.737], [1.484, 2.882, 19.538], [1.435, 8.214, 19.099], [10.263, 8.595, 12.026], [7.245, 8.985, 14.242], [1.43, 5.409, 19.081], [7.457, 5.098, 14.689], [4.908, 4.908, 19.246], [3.117, 4.995, 21.094], [10.235, 3.59, 15.998], [0.578, 0.485, 18.836], [6.134, 7.011, 17.092], [3.239, 9.198, 18.933], [1.17, 7.986, 15.999], [8.343, 10.434, 19.109], [10.079, 4.506, 17.458], [3.902, 9.24, 14.181], [7.463, 0.344, 14.891], [2.853, 0.791, 17.594], [4.386, 1.133, 15.558], [4.296, 1.964, 17.3], [0.008, 9.278, 17.018], [1.93, 0.023, 15.232], [2.506, 6.978, 14.878]]}, "run_times": ["melt and quench of 2 cells with the learned potential PET-MAD, 64 runs (168 atoms): 3,523 to 6,731 s each on 4 vCPUs (AMD EPYC, Intel Xeon).", "r²SCAN relaxation, 121 runs (168 atoms): 166 to 1,417 s each on 16 vCPUs (AMD EPYC, Intel Xeon).", "HSE06 single point, 3 runs (168 atoms): 482 to 1,076 s each on 16 vCPUs (AMD EPYC, Intel Xeon)."]}